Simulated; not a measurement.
{"formula": "Fe", "space_group": "Im-3m", "property": "orbital make-up of the electronic states", "method": {"name": "r²SCAN, with Löwdin's projections of the states", "program": "our DFT code", "known_error": "In our tests on 61 crystals, our DFT code and VASP agreed within 0.05 eV on a centre and 1 point on a share nine times in ten, but another choice of orbitals often changes a share by 10 to 60% of itself, and typically moves a centre by 0.1 eV, or by 0.3 for an early metal's d and 0.7 for a metal's p."}, "notes": ["Our DFT code projects the states on free atoms' orbitals, made orthogonal by Löwdin's method, and our own script averages over energy, so counts and shares are approximate.", "A shell's centre is the mean energy of the middle 80% of its filled states, over all its element's atoms, and its marks are the means around their 10% and 90% points. Its count includes its share of the bonds, so a formally empty shell has one too.", "Energies are from the Fermi level, and states are counted down to −12 eV. A shell may have gaps between its marks, so its centre is a mean and needn't be a level. Weight in a distant band can pull a mark far out, and the centre too.", "Densities of states are of both spins, and are converged to about 5%, except beside narrow peaks and in dips. Those at the Fermi level are averaged over about 0.1 eV, so beside a steep edge they take in its tail.", "The rest of the states lies in shells that aren't named, such as most elements' outer s, or in no orbital, as between the atoms. Most metals' empty p shells aren't projected on, so their neighbours' counts and shares take in part of that weight.", "The remaining notes are on the crystal's structure and ground state.", "r²SCAN can give a metal moments that are too large, or that the real one lacks, and can choose the wrong order."], "values": {"filled_shells": {"Fe 3d": {"electrons_per_atom": 6.8, "centre_eV": -2.34, "lower_mark_eV": -4.4, "upper_mark_eV": -0.7}}, "states_at_the_fermi_level_per_eV_per_atom": 0.73, "mean_states_per_eV_per_atom_in_ranges_from_the_fermi_level": {"−1.5 to 0 eV": 1.51, "−0.3 to 0 eV": 0.82, "0 to 0.3 eV": 0.69, "0 to 1.5 eV": 0.46}, "shares_at_the_fermi_level_percent": {"Fe 3d": 90, "the rest": 10}, "states_at_the_fermi_level_per_eV_per_atom_of_its_element": {"Fe 3d": 0.65}}, "structure": {"cell": {"a": 2.866}, "sites": [["Fe", "2a", 0, 0, 0]], "relaxed_in": "r²SCAN", "starting_structure": "a measured one from the Crystallography Open Database"}, "ground_state": {"method": "r²SCAN", "program": "our DFT code", "energy_above_hull_meV_per_atom": 0, "magnetic_order": "ferromagnetic"}, "notes_on_the_results": {"notes": ["Within 1.5 eV of the Fermi level the density of states, per eV and atom and averaged over about 0.1 eV, is highest (2.01) at −0.95 eV. It stays above half of that from −2.58 to −0.38 eV. Within 1.5 eV of the Fermi level it is lowest (0.30) at +0.55 eV."]}, "run_times": {"this_property": ["Our DFT code, r²SCAN single point with density of states (1 atom, 17×17×17 k-mesh, 32×32×32 k-mesh for the density of states, spin-polarised): 9 s on 4 vCPUs (AMD EPYC)."]}}